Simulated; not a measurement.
{"formula": "Ce2MgPd3Si4", "space_group": "P-4m2", "property": "band gap", "method": {"name": "HSE06, without phonons or spin–orbit coupling", "program": "dft", "known_error": "In our tests HSE06 closed several narrow gaps, of up to 0.3 eV, and an optical one of 0.75 eV. A zero can also be false where the real crystal has a lower symmetry."}, "notes": ["The remaining notes are on the crystal's structure and ground state.", "r²SCAN leaves the 4f electron of trivalent Ce at the Fermi level, which can make an insulator a metal. A partly filled 4f shell has several states in r²SCAN, and a calculation can end in one that is up to 0.1 eV per atom above the lowest.", "r²SCAN can give a metal moments that are too large, or that the real one lacks, and can choose the wrong order."], "values": {"band_gap_eV": 0.0}, "structure": {"cell": {"a": 4.209, "c": 10.423}, "sites": [["Ce", "2g", 0, 0.5, 0.2602], ["Mg", "1a", 0, 0, 0], ["Pd", "1b", 0.5, 0.5, 0], ["Pd", "2g", 0, 0.5, 0.6161], ["Si", "1c", 0.5, 0.5, 0.5], ["Si", "1d", 0, 0, 0.5], ["Si", "2g", 0, 0.5, 0.8505]], "relaxed_in": "r²SCAN", "starting_structure": "a calculated one from the Alexandria database"}, "ground_state": {"method": "r²SCAN", "program": "dft", "energy_above_hull_meV_per_atom": 43, "band_gap_eV": 0.0, "magnetic_order": "antiferromagnetic"}, "run_times": {"this_property": ["HSE06 single point with band energies, 2 runs (40 atoms, 8 k-points, bands at 7 k-points, spin-polarised): 20 to 43 min each on 32 vCPUs (Intel Xeon).", "PBEsol+U single point, with its SCF unconverged (40 atoms, 4 k-points, spin-polarised): 3.8 min on 4 vCPUs (Intel Xeon).", "PBEsol+U single point, 2 runs (40 atoms, 4 k-points, spin-polarised): 4.1 to 13 min each on 4 vCPUs (Intel Xeon).", "PBEsol+U search for the lowest filling of the orbitals (40 atoms, 4 k-points, spin-polarised, light settings): 2.2 min on 16 vCPUs (AMD EPYC).", "Together these used 36 vCPU-hours."]}}